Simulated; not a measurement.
{"formula": "ZnF2", "space_group": "Pbcn", "property": "large polarons", "method": {"name": "r²SCAN, by Fröhlich's model and Feynman's solution of it, from the band masses, the Born charges and the vibrations at Γ", "program": "dft", "known_error": "In our tests on six simple semiconductors and halides, the electrons' coupling lay within 20% of the value that follows from measurements in five (listed by Devreese, arXiv:cond-mat/0004497) and was half of it in CuCl (whose measured phonon we took from memory), and holes, edges of d or f bands and compounds of Pb, Bi or Po weren't tested."}, "notes": ["Masses are in electron masses, at the polar phonons' energy from each band edge, and α is the Fröhlich coupling. The model leaves out short-range forces, which can trap a carrier whatever its α.", "Here k is in the reciprocal vectors of the cell that is given.", "The remaining notes are on the crystal's structure and ground state.", "The gap of a halide in r²SCAN is typically 25 to 35% too narrow, by our tests."], "structure": {"cell": {"a": 4.675, "b": 5.659, "c": 5.138}, "sites": [["Zn", "4c", 0, 0.162, 0.25], ["F", "8d", 0.2315, 0.1121, 0.5804]], "relaxed_in": "r²SCAN", "starting_structure": "a calculated one from the Materials Project"}, "values": {"electron_frohlich_coupling": 3.17, "electron_polaron_binding_meV": 166, "electron_polaron_mass_m_e": 0.89, "hole_frohlich_coupling": 12.2, "hole_polaron_binding_meV": null, "hole_polaron_mass_m_e": null, "mean_longitudinal_polar_phonon_meV": 50}, "ground_state": {"method": "r²SCAN", "program": "dft", "energy_above_hull_meV_per_atom": 0, "magnetic_order": "none"}, "notes_on_the_results": {"notes": ["ε∞ is 2.44 and ε₀ is 7.97, and 1/ε∞ − 1/ε₀, as a mean over directions, is 0.284. The longitudinal polar modes that screen most lie between 27 and 62 meV.", "Electrons, at Γ: the conductivity mass is 0.45, and α uses ⟨√m⟩² = 0.44. Summed over the polar modes, α is 3.17, and with a mean phonon of 50 meV the length √(ħ/2mω) is 13.1 Å. The polaron is bound by 166 meV, and its mass is 0.89.", "Holes, at a point near k = (0, 0.07, 0): the conductivity mass is 5.1, and α uses ⟨√m⟩² = 6.5. Summed over the polar modes, α is 12.21, and with a mean phonon of 50 meV the length √(ħ/2mω) is 3.4 Å. The polaron is bound by 934 meV, and its mass is 2000. With the band's anisotropy, the coupling adds to the polaron's mass, to first order, as α = 14.83 would in a round band. By direction and band, the masses run from about 2.4 to 15 or more, so one mass stands for them only roughly. The polaron's binding and mass count as no value, since so strongly coupled a carrier may well trap itself and hop, which a large polaron's model doesn't describe. Many carriers would lie further from the edge than the band was followed, so the conductivity mass and the polaron's mass are rough. Another valley at a point near k = (0.42, 0.48, 0.26), 0.05 eV further from the gap, is left out.", "Each band within 0.12 eV of an edge is calculated out to 0.4 Å⁻¹ from it, and interpolated smoothly between the calculated directions. The conductivity mass is from the carriers' mean squared speed in those bands, by Boltzmann's weights. Their kT is set to two fifths of the phonons' energy, so that a parabolic band's current would be carried at that energy.", "For the coupling and the range of masses, a band is taken as a parabola in each direction, which understates α and the polaron's mass where it flattens further out. Where it doesn't reach the phonons' energy, the parabola is fitted where it comes nearest to that, and is rough. In the coupling, a split-off band counts by its Boltzmann factor at 300 K, or is left out if it's over 0.04 eV away and flat in some direction. A polaron's mass is the conductivity mass times the factor that Feynman's whole solution gives for the ellipsoid that best fits its band."]}, "run_times": {"this_property": ["r²SCAN DFPT Γ-point phonons, permittivity and Born charges with their ground state (12 atoms, 72 k-points, further k-points of its own for the field's response): 21 s on 16 vCPUs (AMD EPYC).", "r²SCAN single point with band energies, 5 runs (12 atoms, 72 k-points): from 6 s (bands at 1 k-point) to 15 s (bands at 99 k-points) on 4 vCPUs (AMD EPYC), summing to 46 s.", "Together these used 8.7 vCPU-minutes."]}}